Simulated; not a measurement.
{"formula": "Ca2RuPdSn4", "space_group": "Amm2", "property": "Mössbauer parameters", "of": {"nucleus": "119Sn"}, "method": {"name": "r²SCAN", "program": "dft", "known_error": "In our tests its isomer shifts missed 27 measured ones by 0.12 mm/s on average, and its splittings were typically a quarter off, and too large for tin(II)."}, "notes": ["The parameters are for atoms at rest. Velocities are for the γ ray of 23.87 keV. The splitting has the sign of eQVzz, for the excited level's tabulated quadrupole moment Q of −132 mb (Stone, IAEA, INDC(NDS)-0833, 2021). A site's number counts its element's sites in the structure's order.", "The isomer shift is against CaSnO₃ or SnO₂, from the density at the nucleus by a straight line that is fitted to the measured shifts of 27 sites. How well it ranks similar crystals hasn't been tested.", "Spin–orbit coupling is left out, which can move the gradients at and beside Sn. In our tests it moved some heavy elements' by next to nothing, and Bi's in Bi₂Se₃ by over half."], "structure": {"cell": {"a": 7.496, "b": 4.382, "c": 10.991}, "sites": [["Ca", "2a", 0, 0, 0], ["Ca", "2b", 0.5, 0, 0.1339], ["Ru", "2a", 0, 0, 0.2758], ["Pd", "2b", 0.5, 0, 0.8564], ["Sn", "4c", 0.1996, 0, 0.7108], ["Sn", "4c", 0.2947, 0, 0.423]], "relaxed_in": "r²SCAN", "starting_structure": "a calculated one from the Open Quantum Materials Database"}, "values": {"sites": {"Sn1": {"isomer_shift_mm_per_s": 1.87, "quadrupole_splitting_mm_per_s": -1.55, "Vzz_1e21_V_per_m2": 17.6, "asymmetry": 0.63, "Vzz_axis": "at 80° to its shortest bond (to Ru)"}, "Sn2": {"isomer_shift_mm_per_s": 1.93, "quadrupole_splitting_mm_per_s": -1.03, "Vzz_1e21_V_per_m2": 12.4, "asymmetry": 0.08, "Vzz_axis": "at 74° to its shortest bond (to Ru)"}}, "mean_isomer_shift_mm_per_s": 1.9}, "ground_state": {"method": "r²SCAN", "program": "dft", "energy_above_hull_meV_per_atom": 5, "magnetic_order": "none"}, "notes_on_the_results": {"notes": ["By Löwdin's projections, Sn1's valence shell holds 1.38 s and 2.78 p electrons, of which the p orbital along the axis of Vzz holds 0.81 electrons, and the two across it 0.98 each on average; Sn2's valence shell holds 1.41 s and 2.81 p electrons, of which the p orbital along the axis of Vzz holds 0.85 electrons, and the two across it 0.98 each on average. These counts move charge from anions to cations, so they compare only between sites with like neighbours, and to about 0.03 electron. In our tests an imbalance of under 0.2 electron followed the gradient poorly. In a few test crystals an s electron was worth about +3.6 mm/s of shift, and a p electron −0.4."]}, "run_times": {"this_property": ["r²SCAN single point with electric field gradients, 2 runs (8 atoms): 20 s (960 k-points) and 32 s (2,240 k-points) on 16 vCPUs (AMD EPYC).", "r²SCAN single point (8 atoms, 540 k-points): 48 s on 4 vCPUs (AMD EPYC).", "Together these used 17 vCPU-minutes."]}}